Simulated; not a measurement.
{"material": "amorphous Si₀.₈Ge₀.₂O₁.₇₁N₀.₁₉ on 4H-SiC", "family": "amorphous insulators on GaN and silicon carbide", "design": {"channel": "4H-SiC", "host": "Si", "guest": "Ge", "share": 0.2, "nitrogen": 0.1}, "what": "one periodic stack of amorphous Si₀.₈Ge₀.₂O₁.₇₁N₀.₁₉ and 4H-SiC(0001), with two interfaces", "formula": "C120Ge7H24N8O70Si148", "method": "Quenched from the melt with the learned potential PET-MAD, and partly relaxed in r²SCAN with the channel's inner planes held. The barriers use this stack's line-up, HSE06 edges for the channel, and dielectric-dependent PBE0 edges for the vibrating glass. The channel is two mirrored halves, whose backs are capped with hydrogen and face each other across a gap.", "check_against_measurements": {"summary": "Barriers for holes were compared with 18 photoemission values from three groups, mostly of simple oxides on GaN. A change of insulator within one group's values was 0.63 eV off, against 1.03 eV for predicting no change, but among the metal oxides alone it was hardly better than predicting no change. Barriers for electrons failed the same check (1.6 eV off, no better than no change), and oxynitrides, the interface's own dipole and the other properties are unchecked.", "properties": {"barrier for holes": {"bar": "missed, with an error in a change of 0.63 eV, where 0.5 was allowed and predicting no change gives 1.03", "least_change_taken_as_resolved": "0.65 eV"}}, "failed": {"barrier for electrons": "an error in a change of 1.63 eV, against a bar of 0.50 and 1.60 for predicting no change"}}, "known_limit": "Against 12 measured cases on GaN and SiC, ten of this method's conduction edges were within about 0.8 eV, as often high as low. MgO's was about 3 eV too low, and that of an oxide of Al and Ti 1.5 eV too high. So a change in the barrier for electrons between insulators was no better than predicting none.", "caveats": ["By our own rule, a cell is partly crystallised if its cations' strongest Bragg peak is over half a perfect crystal's. Glassy ones have 0.15 to 0.4 of it, and some lie between.", "The hybrid's gaps of these glasses can miss those of real films by about 2 eV either way. Silica's is 9.9 eV against a measured 8.9 (Afanas'ev and Stesmans, 2000), and MgO's barriers on GaN are 2.3 eV for holes and 0.1 for electrons, against a measured 1.2 and 2.8 (Supardan and colleagues, 2019)."], "against_photoemission": "This very pair wasn't compared. In the check's SiO₂ on 4H-SiC, the insulator's conduction edge over the channel's valence edge is 0.13 eV above one group's measured value, and the barrier for holes is 0.88 eV above one group's measured value. Nitrogen moves the valence edge, and this design may miss by another amount.", "quench_ps": 13.8, "partly_crystallised": false, "strongest_bragg_peak_of_the_cations": 0.303, "barriers_ev": {"electrons": 1.705, "holes": 2.627}, "r2scan_gap_at_one_k_point_ev": 0.005, "largest_force_left_ev_angstrom": 0.082, "structure_from_learned_potential": {"lattice_angstrom": [[9.228, 5.328, 0.0], [-9.228, 5.328, 0.0], [0.0, 0.0, 45.458]], "sites_fractional": [["Si", 0.9985, 0.5096, 0.6073], ["Si", 0.1602, 0.8342, 0.6046], ["Si", 0.9954, 0.0041, 0.604], ["Si", 0.1616, 0.3296, 0.6048], ["Si", 0.3388, 0.6644, 0.6037], ["Si", 0.3323, 0.1653, 0.6028], ["Si", 0.4938, 0.4892, 0.6029], ["Si", 0.6652, 0.8392, 0.6014], ["Si", 0.4939, 0.9974, 0.6037], ["Si", 0.6638, 0.3329, 0.6005], ["Si", 0.8251, 0.6649, 0.6004], ["Si", 0.8278, 0.1727, 0.6022], ["C", 0.1701, 0.67, 0.5911], ["C", 0.3284, 0.9978, 0.5898], ["C", 0.1648, 0.1659, 0.5898], ["C", 0.3288, 0.4937, 0.5898], ["C", 0.4969, 0.8344, 0.5884], ["C", 0.4964, 0.3296, 0.587], ["C", 0.6571, 0.6648, 0.5891], ["C", 0.8321, 0.0051, 0.5888], ["C", 0.6594, 0.1635, 0.5882], ["C", 0.8313, 0.4999, 0.5883], ["C", 0.9953, 0.8359, 0.5891], ["C", 0.9993, 0.339, 0.5909], ["Si", 0.1672, 0.6671, 0.5488], ["Si", 0.3323, 0.9992, 0.548], ["Si", 0.1664, 0.1666, 0.548], ["Si", 0.3319, 0.4983, 0.548], ["Si", 0.4989, 0.8336, 0.5474], ["Si", 0.4992, 0.3327, 0.5467], ["Si", 0.6643, 0.6658, 0.5475], ["Si", 0.8336, 0.0011, 0.5474], ["Si", 0.6651, 0.1656, 0.5472], ["Si", 0.8339, 0.4998, 0.5474], ["Si", 0.9998, 0.8344, 0.5477], ["Si", 0.0004, 0.3355, 0.5486], ["C", 0.1667, 0.5, 0.5337], ["C", 0.3333, 0.8333, 0.5337], ["C", 0.1667, 1.0, 0.5337], ["C", 0.3333, 0.3333, 0.5337], ["C", 0.5, 0.6667, 0.5337], ["C", 0.5, 0.1667, 0.5337], ["C", 0.6667, 0.5, 0.5337], ["C", 0.8333, 0.8333, 0.5337], ["C", 0.6667, 1.0, 0.5337], ["C", 0.8333, 0.3333, 0.5337], ["C", 0.0, 0.6667, 0.5337], ["C", 0.0, 0.1667, 0.5337], ["Si", 0.1667, 0.5, 0.4921], ["Si", 0.3333, 0.8333, 0.4921], ["Si", 0.1667, 1.0, 0.4921], ["Si", 0.3333, 0.3333, 0.4921], ["Si", 0.5, 0.6667, 0.4921], ["Si", 0.5, 0.1667, 0.4921], ["Si", 0.6667, 0.5, 0.4921], ["Si", 0.8333, 0.8333, 0.4921], ["Si", 0.6667, 1.0, 0.4921], ["Si", 0.8333, 0.3333, 0.4921], ["Si", 0.0, 0.6667, 0.4921], ["Si", 0.0, 0.1667, 0.4921], ["C", 0.1667, 0.6667, 0.4782], ["C", 0.3333, 0.0, 0.4782], ["C", 0.1667, 0.1667, 0.4782], ["C", 0.3333, 0.5, 0.4782], ["C", 0.5, 0.8333, 0.4782], ["C", 0.5, 0.3333, 0.4782], ["C", 0.6667, 0.6667, 0.4782], ["C", 0.8333, 0.0, 0.4782], ["C", 0.6667, 0.1667, 0.4782], ["C", 0.8333, 0.5, 0.4782], ["C", 0.0, 0.8333, 0.4782], ["C", 0.0, 0.3333, 0.4782], ["Si", 0.1667, 0.6667, 0.4367], ["Si", 0.3333, 0.0, 0.4367], ["Si", 0.1667, 0.1667, 0.4367], ["Si", 0.3333, 0.5, 0.4367], ["Si", 0.5, 0.8333, 0.4367], ["Si", 0.5, 0.3333, 0.4367], ["Si", 0.6667, 0.6667, 0.4367], ["Si", 0.8333, 0.0, 0.4367], ["Si", 0.6667, 0.1667, 0.4367], ["Si", 0.8333, 0.5, 0.4367], ["Si", 0.0, 0.8333, 0.4367], ["Si", 0.0, 0.3333, 0.4367], ["C", 1.0, 0.5, 0.423], ["C", 0.1667, 0.8333, 0.423], ["C", 0.0, 0.0, 0.423], ["C", 0.1667, 0.3333, 0.423], ["C", 0.3333, 0.6667, 0.423], ["C", 0.3333, 0.1667, 0.423], ["C", 0.5, 0.5, 0.423], ["C", 0.6667, 0.8333, 0.423], ["C", 0.5, 1.0, 0.423], ["C", 0.6667, 0.3333, 0.423], ["C", 0.8333, 0.6667, 0.423], ["C", 0.8333, 0.1667, 0.423], ["Si", 1.0, 0.5, 0.3813], ["Si", 0.1667, 0.8333, 0.3813], ["Si", 0.0, 0.0, 0.3813], ["Si", 0.1667, 0.3333, 0.3813], ["Si", 0.3333, 0.6667, 0.3813], ["Si", 0.3333, 0.1667, 0.3813], ["Si", 0.5, 0.5, 0.3813], ["Si", 0.6667, 0.8333, 0.3813], ["Si", 0.5, 1.0, 0.3813], ["Si", 0.6667, 0.3333, 0.3813], ["Si", 0.8333, 0.6667, 0.3813], ["Si", 0.8333, 0.1667, 0.3813], ["C", 0.1667, 0.6667, 0.3674], ["C", 0.3333, 0.0, 0.3674], ["C", 0.1667, 0.1667, 0.3674], ["C", 0.3333, 0.5, 0.3674], ["C", 0.5, 0.8333, 0.3674], ["C", 0.5, 0.3333, 0.3674], ["C", 0.6667, 0.6667, 0.3674], ["C", 0.8333, 0.0, 0.3674], ["C", 0.6667, 0.1667, 0.3674], ["C", 0.8333, 0.5, 0.3674], ["C", 0.0, 0.8333, 0.3674], ["C", 0.0, 0.3333, 0.3674], ["H", 0.1667, 0.6667, 0.3439], ["H", 0.3333, 0.0, 0.3439], ["H", 0.1667, 0.1667, 0.3439], ["H", 0.3333, 0.5, 0.3439], ["H", 0.5, 0.8333, 0.3439], ["H", 0.5, 0.3333, 0.3439], ["H", 0.6667, 0.6667, 0.3439], ["H", 0.8333, 0.0, 0.3439], ["H", 0.6667, 0.1667, 0.3439], ["H", 0.8333, 0.5, 0.3439], ["H", 0.0, 0.8333, 0.3439], ["H", 0.0, 0.3333, 0.3439], ["Si", 0.0073, 0.5061, 0.9997], ["Si", 0.1721, 0.8372, 0.9998], ["Si", 0.0112, 0.0113, 0.9976], ["Si", 0.1712, 0.3356, 0.9998], ["Si", 0.3352, 0.6705, 0.0016], ["Si", 0.3366, 0.1723, 0.9998], ["Si", 0.4999, 0.5063, 0.0018], ["Si", 0.6717, 0.8333, 0.0007], ["Si", 0.506, 0.0024, 0.9997], ["Si", 0.6719, 0.3472, 0.9985], ["Si", 0.844, 0.6715, 0.0005], ["Si", 0.8337, 0.1662, 0.9993], ["C", 0.1693, 0.6709, 0.0151], ["C", 0.3388, 0.0042, 0.0129], ["C", 0.1714, 0.1712, 0.0148], ["C", 0.3328, 0.5031, 0.0152], ["C", 0.5045, 0.8357, 0.0148], ["C", 0.5031, 0.3389, 0.0137], ["C", 0.6734, 0.6687, 0.0143], ["C", 0.839, 0.0025, 0.0134], ["C", 0.6697, 0.1747, 0.0127], ["C", 0.8402, 0.504, 0.0143], ["C", 0.0068, 0.8415, 0.0129], ["C", 0.0016, 0.335, 0.0124], ["Si", 0.1667, 0.6673, 0.0558], ["Si", 0.3343, 0.0005, 0.0549], ["Si", 0.1671, 0.1671, 0.0554], ["Si", 0.3327, 0.5001, 0.0559], ["Si", 0.5007, 0.8338, 0.0556], ["Si", 0.5005, 0.334, 0.0552], ["Si", 0.6681, 0.6672, 0.0555], ["Si", 0.8348, 0.0005, 0.0549], ["Si", 0.6672, 0.1685, 0.0547], ["Si", 0.8345, 0.5002, 0.0554], ["Si", 0.0012, 0.8353, 0.0548], ["Si", 0.9999, 0.3333, 0.0547], ["C", 0.1667, 0.5, 0.0691], ["C", 0.3333, 0.8333, 0.0691], ["C", 0.1667, 1.0, 0.0691], ["C", 0.3333, 0.3333, 0.0691], ["C", 0.5, 0.6667, 0.0691], ["C", 0.5, 0.1667, 0.0691], ["C", 0.6667, 0.5, 0.0691], ["C", 0.8333, 0.8333, 0.0691], ["C", 0.6667, 1.0, 0.0691], ["C", 0.8333, 0.3333, 0.0691], ["C", 0.0, 0.6667, 0.0691], ["C", 0.0, 0.1667, 0.0691], ["Si", 0.1667, 0.5, 0.1108], ["Si", 0.3333, 0.8333, 0.1108], ["Si", 0.1667, 1.0, 0.1108], ["Si", 0.3333, 0.3333, 0.1108], ["Si", 0.5, 0.6667, 0.1108], ["Si", 0.5, 0.1667, 0.1108], ["Si", 0.6667, 0.5, 0.1108], ["Si", 0.8333, 0.8333, 0.1108], ["Si", 0.6667, 1.0, 0.1108], ["Si", 0.8333, 0.3333, 0.1108], ["Si", 0.0, 0.6667, 0.1108], ["Si", 0.0, 0.1667, 0.1108], ["C", 0.1667, 0.6667, 0.1247], ["C", 0.3333, 0.0, 0.1247], ["C", 0.1667, 0.1667, 0.1247], ["C", 0.3333, 0.5, 0.1247], ["C", 0.5, 0.8333, 0.1247], ["C", 0.5, 0.3333, 0.1247], ["C", 0.6667, 0.6667, 0.1247], ["C", 0.8333, 0.0, 0.1247], ["C", 0.6667, 0.1667, 0.1247], ["C", 0.8333, 0.5, 0.1247], ["C", 0.0, 0.8333, 0.1247], ["C", 0.0, 0.3333, 0.1247], ["Si", 0.1667, 0.6667, 0.1662], ["Si", 0.3333, 0.0, 0.1662], ["Si", 0.1667, 0.1667, 0.1662], ["Si", 0.3333, 0.5, 0.1662], ["Si", 0.5, 0.8333, 0.1662], ["Si", 0.5, 0.3333, 0.1662], ["Si", 0.6667, 0.6667, 0.1662], ["Si", 0.8333, 0.0, 0.1662], ["Si", 0.6667, 0.1667, 0.1662], ["Si", 0.8333, 0.5, 0.1662], ["Si", 0.0, 0.8333, 0.1662], ["Si", 0.0, 0.3333, 0.1662], ["C", 1.0, 0.5, 0.1799], ["C", 0.1667, 0.8333, 0.1799], ["C", 0.0, 0.0, 0.1799], ["C", 0.1667, 0.3333, 0.1799], ["C", 0.3333, 0.6667, 0.1799], ["C", 0.3333, 0.1667, 0.1799], ["C", 0.5, 0.5, 0.1799], ["C", 0.6667, 0.8333, 0.1799], ["C", 0.5, 1.0, 0.1799], ["C", 0.6667, 0.3333, 0.1799], ["C", 0.8333, 0.6667, 0.1799], ["C", 0.8333, 0.1667, 0.1799], ["Si", 1.0, 0.5, 0.2216], ["Si", 0.1667, 0.8333, 0.2216], ["Si", 0.0, 0.0, 0.2216], ["Si", 0.1667, 0.3333, 0.2216], ["Si", 0.3333, 0.6667, 0.2216], ["Si", 0.3333, 0.1667, 0.2216], ["Si", 0.5, 0.5, 0.2216], ["Si", 0.6667, 0.8333, 0.2216], ["Si", 0.5, 1.0, 0.2216], ["Si", 0.6667, 0.3333, 0.2216], ["Si", 0.8333, 0.6667, 0.2216], ["Si", 0.8333, 0.1667, 0.2216], ["C", 0.1667, 0.6667, 0.2354], ["C", 0.3333, 0.0, 0.2354], ["C", 0.1667, 0.1667, 0.2354], ["C", 0.3333, 0.5, 0.2354], ["C", 0.5, 0.8333, 0.2354], ["C", 0.5, 0.3333, 0.2354], ["C", 0.6667, 0.6667, 0.2354], ["C", 0.8333, 0.0, 0.2354], ["C", 0.6667, 0.1667, 0.2354], ["C", 0.8333, 0.5, 0.2354], ["C", 0.0, 0.8333, 0.2354], ["C", 0.0, 0.3333, 0.2354], ["H", 0.1667, 0.6667, 0.259], ["H", 0.3333, 0.0, 0.259], ["H", 0.1667, 0.1667, 0.259], ["H", 0.3333, 0.5, 0.259], ["H", 0.5, 0.8333, 0.259], ["H", 0.5, 0.3333, 0.259], ["H", 0.6667, 0.6667, 0.259], ["H", 0.8333, 0.0, 0.259], ["H", 0.6667, 0.1667, 0.259], ["H", 0.8333, 0.5, 0.259], ["H", 0.0, 0.8333, 0.259], ["H", 0.0, 0.3333, 0.259], ["N", 0.6998, 0.7435, 0.7722], ["O", 0.3838, 0.2533, 0.8541], ["O", 0.489, 0.8206, 0.6826], ["O", 0.4018, 0.0895, 0.8103], ["O", 0.8385, 0.5072, 0.9142], ["O", 0.4224, 0.9385, 0.8922], ["Si", 0.3007, 0.7799, 0.8824], ["O", 0.2036, 0.7945, 0.8564], ["O", 0.6435, 0.323, 0.6362], ["O", 0.9418, 0.9535, 0.7909], ["O", 0.3751, 0.6895, 0.8695], ["O", 0.7237, 0.3392, 0.7379], ["Si", 0.5776, 0.6649, 0.9442], ["O", 0.0077, 0.5578, 0.7551], ["O", 0.9448, 0.2033, 0.682], ["Ge", 0.1444, 0.7307, 0.8211], ["Si", 0.6921, 0.3756, 0.7045], ["O", 0.4406, 0.7198, 0.7541], ["Ge", 0.0808, 0.3921, 0.8398], ["Si", 0.3056, 0.9713, 0.7257], ["O", 0.8172, 0.6653, 0.6355], ["O", 0.3826, 0.9929, 0.6944], ["O", 0.6691, 0.8355, 0.8222], ["Si", 0.7613, 0.5335, 0.9419], ["O", 0.1937, 0.6901, 0.9101], ["Si", 0.7355, 0.6798, 0.6934], ["O", 0.7148, 0.5342, 0.7083], ["Si", 0.3765, 0.4407, 0.7812], ["Si", 0.5012, 0.3128, 0.652], ["N", 0.6629, 0.8298, 0.9629], ["N", 0.2375, 0.233, 0.9074], ["O", 0.1782, 0.8268, 0.9639], ["O", 0.2191, 0.4313, 0.7759], ["Si", 0.3743, 0.9644, 0.7868], ["O", 0.5272, 0.9932, 0.9644], ["Si", 0.8047, 0.5188, 0.8227], ["O", 0.324, 0.6715, 0.9658], ["O", 0.4722, 0.4935, 0.7509], ["Si", 0.854, 0.4091, 0.7621], ["N", 0.195, 0.8281, 0.7862], ["O", 0.0981, 0.2125, 0.7451], ["O", 0.4818, 0.989, 0.6398], ["Si", 0.5326, 0.7404, 0.6578], ["O", 0.659, 0.0954, 0.6855], ["Ge", 0.1965, 0.195, 0.9438], ["O", 0.9895, 0.0298, 0.6398], ["Si", 0.6417, 0.6873, 0.807], ["O", 0.1954, 0.3436, 0.8566], ["Si", 0.8094, 0.221, 0.6716], ["O", 0.3566, 0.2953, 0.7957], ["Si", 0.8747, 0.8535, 0.762], ["O", 0.4531, 0.491, 0.8791], ["O", 0.6619, 0.8591, 0.6368], ["O", 0.9411, 0.7494, 0.7581], ["Si", 0.0908, 0.0878, 0.7237], ["O", 0.8605, 0.6648, 0.9652], ["O", 0.2143, 0.6123, 0.8128], ["Ge", 0.3859, 0.7004, 0.7925], ["O", 0.666, 0.0246, 0.8611], ["O", 0.4916, 0.5313, 0.9672], ["Si", 0.7248, 0.9156, 0.8533], ["O", 0.3843, 0.6564, 0.6382], ["O", 0.9096, 0.7558, 0.685], ["O", 0.1768, 0.3303, 0.9644], ["O", 0.3535, 0.1735, 0.6391], ["O", 0.3332, 0.1792, 0.9644], ["Si", 0.0529, 0.1693, 0.6623], ["Si", 0.4939, 0.655, 0.8848], ["O", 0.6695, 0.7423, 0.7187], ["O", 0.1561, 0.0701, 0.8265], ["O", 0.4843, 0.4465, 0.6381], ["O", 0.9192, 0.2996, 0.7663], ["O", 0.6673, 0.9872, 0.9157], ["O", 0.7835, 0.4314, 0.7916], ["O", 0.6708, 0.604, 0.9274], ["Si", 0.0611, 0.2869, 0.7715], ["O", 0.0313, 0.2142, 0.8053], ["Ge", 0.7433, 0.3741, 0.8859], ["O", 0.1361, 0.8405, 0.6402], ["Ge", 0.1799, 0.677, 0.9478], ["N", 0.9996, 0.5384, 0.6436], ["O", 0.9624, 0.6665, 0.821], ["Si", 0.3142, 0.3234, 0.8774], ["N", 0.7943, 0.416, 0.8503], ["O", 0.026, 0.5238, 0.9635], ["O", 0.9308, 0.9552, 0.7327], ["O", 0.4205, 0.0174, 0.7532], ["Ge", 0.9728, 0.6854, 0.6546], ["Si", 0.0039, 0.0571, 0.8188], ["O", 0.8133, 0.3635, 0.6852], ["O", 0.5333, 0.2982, 0.6867], ["Si", 0.3286, 0.1811, 0.8224], ["Si", 0.6679, 0.9878, 0.9503], ["O", 0.6597, 0.7776, 0.8758], ["O", 0.0386, 0.0371, 0.9621], ["N", 0.6345, 0.2124, 0.9026], ["N", 0.456, 0.5853, 0.8054], ["O", 0.2217, 0.0595, 0.7326], ["O", 0.6978, 0.5891, 0.8224], ["O", 0.4561, 0.8842, 0.8015], ["O", 0.9013, 0.0118, 0.8477], ["O", 0.183, 0.8007, 0.7282], ["Si", 0.4997, 0.9747, 0.6751], ["Si", 0.5975, 0.0513, 0.8915], ["O", 0.1533, 0.3087, 0.641], ["O", 0.8113, 0.19, 0.6369], ["O", 0.1283, 0.1339, 0.6895], ["O", 0.6799, 0.3879, 0.9634], ["Si", 0.081, 0.7324, 0.7568], ["Si", 0.5649, 0.6731, 0.7469], ["O", 0.4762, 0.6761, 0.9196], ["O", 0.6086, 0.6537, 0.6701], ["O", 0.8094, 0.1328, 0.964]]}, "structure_after_r2scan": {"lattice_angstrom": [[9.228, 5.328, 0.0], [-9.228, 5.328, 0.0], [0.0, 0.0, 45.458]], "sites_fractional": [["Si", 0.9967, 0.5059, 0.6058], ["Si", 0.1613, 0.8339, 0.6042], ["Si", 0.9954, 0.0017, 0.6034], ["Si", 0.1614, 0.3262, 0.605], ["Si", 0.3406, 0.6626, 0.6037], ["Si", 0.3328, 0.1641, 0.6026], ["Si", 0.4943, 0.4878, 0.6029], ["Si", 0.6656, 0.8378, 0.6013], ["Si", 0.4942, 0.9955, 0.6036], ["Si", 0.663, 0.3305, 0.6002], ["Si", 0.8253, 0.6636, 0.6002], ["Si", 0.8275, 0.1701, 0.6019], ["C", 0.1715, 0.6694, 0.5915], ["C", 0.329, 0.9967, 0.5898], ["C", 0.1651, 0.1641, 0.5897], ["C", 0.3282, 0.4916, 0.5901], ["C", 0.4972, 0.8328, 0.5884], ["C", 0.4966, 0.3286, 0.5869], ["C", 0.658, 0.6638, 0.5892], ["C", 0.8323, 0.0036, 0.5887], ["C", 0.6597, 0.162, 0.5882], ["C", 0.8308, 0.4983, 0.5881], ["C", 0.9955, 0.8336, 0.5891], ["C", 0.9996, 0.337, 0.5909], ["Si", 0.1672, 0.6664, 0.5484], ["Si", 0.3323, 0.9991, 0.5478], ["Si", 0.1666, 0.1664, 0.5479], ["Si", 0.3319, 0.4977, 0.548], ["Si", 0.499, 0.8334, 0.5473], ["Si", 0.499, 0.3324, 0.5466], ["Si", 0.6643, 0.6655, 0.5475], ["Si", 0.8334, 0.0008, 0.5473], ["Si", 0.6648, 0.165, 0.5471], ["Si", 0.8335, 0.4992, 0.5471], ["Si", 0.9998, 0.8343, 0.5476], ["Si", 0.0005, 0.3349, 0.5484], ["C", 0.1667, 0.5, 0.5337], ["C", 0.3333, 0.8333, 0.5337], ["C", 0.1667, 1.0, 0.5337], ["C", 0.3333, 0.3333, 0.5337], ["C", 0.5, 0.6667, 0.5337], ["C", 0.5, 0.1667, 0.5337], ["C", 0.6667, 0.5, 0.5337], ["C", 0.8333, 0.8333, 0.5337], ["C", 0.6667, 1.0, 0.5337], ["C", 0.8333, 0.3333, 0.5337], ["C", 0.0, 0.6667, 0.5337], ["C", 0.0, 0.1667, 0.5337], ["Si", 0.1667, 0.5, 0.4921], ["Si", 0.3333, 0.8333, 0.4921], ["Si", 0.1667, 1.0, 0.4921], ["Si", 0.3333, 0.3333, 0.4921], ["Si", 0.5, 0.6667, 0.4921], ["Si", 0.5, 0.1667, 0.4921], ["Si", 0.6667, 0.5, 0.4921], ["Si", 0.8333, 0.8333, 0.4921], ["Si", 0.6667, 1.0, 0.4921], ["Si", 0.8333, 0.3333, 0.4921], ["Si", 0.0, 0.6667, 0.4921], ["Si", 0.0, 0.1667, 0.4921], ["C", 0.1667, 0.6667, 0.4782], ["C", 0.3333, 0.0, 0.4782], ["C", 0.1667, 0.1667, 0.4782], ["C", 0.3333, 0.5, 0.4782], ["C", 0.5, 0.8333, 0.4782], ["C", 0.5, 0.3333, 0.4782], ["C", 0.6667, 0.6667, 0.4782], ["C", 0.8333, 0.0, 0.4782], ["C", 0.6667, 0.1667, 0.4782], ["C", 0.8333, 0.5, 0.4782], ["C", 0.0, 0.8333, 0.4782], ["C", 0.0, 0.3333, 0.4782], ["Si", 0.1667, 0.6667, 0.4367], ["Si", 0.3333, 0.0, 0.4367], ["Si", 0.1667, 0.1667, 0.4367], ["Si", 0.3333, 0.5, 0.4367], ["Si", 0.5, 0.8333, 0.4367], ["Si", 0.5, 0.3333, 0.4367], ["Si", 0.6667, 0.6667, 0.4367], ["Si", 0.8333, 0.0, 0.4367], ["Si", 0.6667, 0.1667, 0.4367], ["Si", 0.8333, 0.5, 0.4367], ["Si", 0.0, 0.8333, 0.4367], ["Si", 0.0, 0.3333, 0.4367], ["C", 1.0, 0.5, 0.423], ["C", 0.1667, 0.8333, 0.423], ["C", 0.0, 0.0, 0.423], ["C", 0.1667, 0.3333, 0.423], ["C", 0.3333, 0.6667, 0.423], ["C", 0.3333, 0.1667, 0.423], ["C", 0.5, 0.5, 0.423], ["C", 0.6667, 0.8333, 0.423], ["C", 0.5, 1.0, 0.423], ["C", 0.6667, 0.3333, 0.423], ["C", 0.8333, 0.6667, 0.423], ["C", 0.8333, 0.1667, 0.423], ["Si", 1.0, 0.5, 0.3813], ["Si", 0.1667, 0.8333, 0.3813], ["Si", 0.0, 0.0, 0.3813], ["Si", 0.1667, 0.3333, 0.3813], ["Si", 0.3333, 0.6667, 0.3813], ["Si", 0.3333, 0.1667, 0.3813], ["Si", 0.5, 0.5, 0.3813], ["Si", 0.6667, 0.8333, 0.3813], ["Si", 0.5, 1.0, 0.3813], ["Si", 0.6667, 0.3333, 0.3813], ["Si", 0.8333, 0.6667, 0.3813], ["Si", 0.8333, 0.1667, 0.3813], ["C", 0.1667, 0.6667, 0.3674], ["C", 0.3333, 0.0, 0.3674], ["C", 0.1667, 0.1667, 0.3674], ["C", 0.3333, 0.5, 0.3674], ["C", 0.5, 0.8333, 0.3674], ["C", 0.5, 0.3333, 0.3674], ["C", 0.6667, 0.6667, 0.3674], ["C", 0.8333, 0.0, 0.3674], ["C", 0.6667, 0.1667, 0.3674], ["C", 0.8333, 0.5, 0.3674], ["C", 0.0, 0.8333, 0.3674], ["C", 0.0, 0.3333, 0.3674], ["H", 0.1667, 0.6667, 0.3439], ["H", 0.3333, 0.0, 0.3439], ["H", 0.1667, 0.1667, 0.3439], ["H", 0.3333, 0.5, 0.3439], ["H", 0.5, 0.8333, 0.3439], ["H", 0.5, 0.3333, 0.3439], ["H", 0.6667, 0.6667, 0.3439], ["H", 0.8333, 0.0, 0.3439], ["H", 0.6667, 0.1667, 0.3439], ["H", 0.8333, 0.5, 0.3439], ["H", 0.0, 0.8333, 0.3439], ["H", 0.0, 0.3333, 0.3439], ["Si", 0.0057, 0.503, 0.9997], ["Si", 0.1711, 0.835, 0.9996], ["Si", 0.0093, 0.0075, 0.998], ["Si", 0.1707, 0.3334, 0.9995], ["Si", 0.3346, 0.6682, 0.0015], ["Si", 0.3367, 0.17, 0.9998], ["Si", 0.4996, 0.504, 0.0019], ["Si", 0.6706, 0.8308, 0.0006], ["Si", 0.5053, 0.0001, 0.9995], ["Si", 0.6706, 0.3435, 0.9988], ["Si", 0.8422, 0.6684, 0.0006], ["Si", 0.833, 0.1638, 0.9992], ["C", 0.1684, 0.6686, 0.0149], ["C", 0.3381, 0.0019, 0.0126], ["C", 0.1707, 0.1689, 0.0145], ["C", 0.3322, 0.5008, 0.0148], ["C", 0.5035, 0.8336, 0.0145], ["C", 0.5023, 0.3365, 0.0136], ["C", 0.6725, 0.6666, 0.0143], ["C", 0.8378, 0.0001, 0.0133], ["C", 0.669, 0.1721, 0.0125], ["C", 0.8388, 0.5012, 0.0142], ["C", 0.0053, 0.8383, 0.0127], ["C", 0.001, 0.3324, 0.0121], ["Si", 0.1667, 0.6671, 0.0556], ["Si", 0.3344, 0.0003, 0.0548], ["Si", 0.1672, 0.1671, 0.0553], ["Si", 0.3326, 0.4998, 0.0557], ["Si", 0.5006, 0.8335, 0.0555], ["Si", 0.5004, 0.3337, 0.0551], ["Si", 0.6682, 0.6671, 0.0555], ["Si", 0.8348, 0.0001, 0.0549], ["Si", 0.6672, 0.1683, 0.0546], ["Si", 0.8344, 0.4999, 0.0553], ["Si", 0.0012, 0.8349, 0.0548], ["Si", 1.0, 0.333, 0.0546], ["C", 0.1667, 0.5, 0.0691], ["C", 0.3333, 0.8333, 0.0691], ["C", 0.1667, 1.0, 0.0691], ["C", 0.3333, 0.3333, 0.0691], ["C", 0.5, 0.6667, 0.0691], ["C", 0.5, 0.1667, 0.0691], ["C", 0.6667, 0.5, 0.0691], ["C", 0.8333, 0.8333, 0.0691], ["C", 0.6667, 1.0, 0.0691], ["C", 0.8333, 0.3333, 0.0691], ["C", 0.0, 0.6667, 0.0691], ["C", 0.0, 0.1667, 0.0691], ["Si", 0.1667, 0.5, 0.1108], ["Si", 0.3333, 0.8333, 0.1108], ["Si", 0.1667, 1.0, 0.1108], ["Si", 0.3333, 0.3333, 0.1108], ["Si", 0.5, 0.6667, 0.1108], ["Si", 0.5, 0.1667, 0.1108], ["Si", 0.6667, 0.5, 0.1108], ["Si", 0.8333, 0.8333, 0.1108], ["Si", 0.6667, 1.0, 0.1108], ["Si", 0.8333, 0.3333, 0.1108], ["Si", 0.0, 0.6667, 0.1108], ["Si", 0.0, 0.1667, 0.1108], ["C", 0.1667, 0.6667, 0.1247], ["C", 0.3333, 0.0, 0.1247], ["C", 0.1667, 0.1667, 0.1247], ["C", 0.3333, 0.5, 0.1247], ["C", 0.5, 0.8333, 0.1247], ["C", 0.5, 0.3333, 0.1247], ["C", 0.6667, 0.6667, 0.1247], ["C", 0.8333, 0.0, 0.1247], ["C", 0.6667, 0.1667, 0.1247], ["C", 0.8333, 0.5, 0.1247], ["C", 0.0, 0.8333, 0.1247], ["C", 0.0, 0.3333, 0.1247], ["Si", 0.1667, 0.6667, 0.1662], ["Si", 0.3333, 0.0, 0.1662], ["Si", 0.1667, 0.1667, 0.1662], ["Si", 0.3333, 0.5, 0.1662], ["Si", 0.5, 0.8333, 0.1662], ["Si", 0.5, 0.3333, 0.1662], ["Si", 0.6667, 0.6667, 0.1662], ["Si", 0.8333, 0.0, 0.1662], ["Si", 0.6667, 0.1667, 0.1662], ["Si", 0.8333, 0.5, 0.1662], ["Si", 0.0, 0.8333, 0.1662], ["Si", 0.0, 0.3333, 0.1662], ["C", 1.0, 0.5, 0.1799], ["C", 0.1667, 0.8333, 0.1799], ["C", 0.0, 0.0, 0.1799], ["C", 0.1667, 0.3333, 0.1799], ["C", 0.3333, 0.6667, 0.1799], ["C", 0.3333, 0.1667, 0.1799], ["C", 0.5, 0.5, 0.1799], ["C", 0.6667, 0.8333, 0.1799], ["C", 0.5, 1.0, 0.1799], ["C", 0.6667, 0.3333, 0.1799], ["C", 0.8333, 0.6667, 0.1799], ["C", 0.8333, 0.1667, 0.1799], ["Si", 1.0, 0.5, 0.2216], ["Si", 0.1667, 0.8333, 0.2216], ["Si", 0.0, 0.0, 0.2216], ["Si", 0.1667, 0.3333, 0.2216], ["Si", 0.3333, 0.6667, 0.2216], ["Si", 0.3333, 0.1667, 0.2216], ["Si", 0.5, 0.5, 0.2216], ["Si", 0.6667, 0.8333, 0.2216], ["Si", 0.5, 1.0, 0.2216], ["Si", 0.6667, 0.3333, 0.2216], ["Si", 0.8333, 0.6667, 0.2216], ["Si", 0.8333, 0.1667, 0.2216], ["C", 0.1667, 0.6667, 0.2354], ["C", 0.3333, 0.0, 0.2354], ["C", 0.1667, 0.1667, 0.2354], ["C", 0.3333, 0.5, 0.2354], ["C", 0.5, 0.8333, 0.2354], ["C", 0.5, 0.3333, 0.2354], ["C", 0.6667, 0.6667, 0.2354], ["C", 0.8333, 0.0, 0.2354], ["C", 0.6667, 0.1667, 0.2354], ["C", 0.8333, 0.5, 0.2354], ["C", 0.0, 0.8333, 0.2354], ["C", 0.0, 0.3333, 0.2354], ["H", 0.1667, 0.6667, 0.259], ["H", 0.3333, 0.0, 0.259], ["H", 0.1667, 0.1667, 0.259], ["H", 0.3333, 0.5, 0.259], ["H", 0.5, 0.8333, 0.259], ["H", 0.5, 0.3333, 0.259], ["H", 0.6667, 0.6667, 0.259], ["H", 0.8333, 0.0, 0.259], ["H", 0.6667, 0.1667, 0.259], ["H", 0.8333, 0.5, 0.259], ["H", 0.0, 0.8333, 0.259], ["H", 0.0, 0.3333, 0.259], ["N", 0.6994, 0.7096, 0.7726], ["O", 0.3817, 0.2373, 0.8546], ["O", 0.4914, 0.818, 0.6827], ["O", 0.4009, 0.0721, 0.8112], ["O", 0.8338, 0.4952, 0.9146], ["O", 0.4196, 0.921, 0.891], ["Si", 0.293, 0.762, 0.8825], ["O", 0.1952, 0.7754, 0.8565], ["O", 0.646, 0.3237, 0.6359], ["O", 0.9428, 0.9138, 0.7926], ["O", 0.3642, 0.6676, 0.8697], ["O", 0.7296, 0.333, 0.7366], ["Si", 0.5785, 0.6609, 0.9442], ["O", 0.0112, 0.5381, 0.7567], ["O", 0.9417, 0.1888, 0.6819], ["Ge", 0.1436, 0.715, 0.8207], ["Si", 0.6977, 0.3697, 0.7035], ["O", 0.4428, 0.7032, 0.7558], ["Ge", 0.0824, 0.3784, 0.84], ["Si", 0.3048, 0.9525, 0.7263], ["O", 0.8185, 0.66, 0.6356], ["O", 0.3811, 0.9853, 0.6946], ["O", 0.6666, 0.8102, 0.8217], ["Si", 0.7574, 0.527, 0.9423], ["O", 0.1874, 0.6782, 0.9104], ["Si", 0.7356, 0.6753, 0.6937], ["O", 0.725, 0.53, 0.706], ["Si", 0.3679, 0.4182, 0.7821], ["Si", 0.5032, 0.311, 0.6519], ["N", 0.6626, 0.8265, 0.9623], ["N", 0.2275, 0.2087, 0.9074], ["O", 0.1761, 0.8232, 0.9635], ["O", 0.2089, 0.4055, 0.778], ["Si", 0.3752, 0.9488, 0.7873], ["O", 0.5272, 0.9907, 0.9639], ["Si", 0.8059, 0.497, 0.8221], ["O", 0.3229, 0.668, 0.9654], ["O", 0.4614, 0.47, 0.7513], ["Si", 0.8554, 0.3897, 0.762], ["N", 0.1957, 0.8134, 0.7861], ["O", 0.1007, 0.1959, 0.7445], ["O", 0.4813, 0.9854, 0.6398], ["Si", 0.5348, 0.7386, 0.6578], ["O", 0.658, 0.0928, 0.6854], ["Ge", 0.1918, 0.1846, 0.945], ["O", 0.9892, 0.0214, 0.6394], ["Si", 0.6391, 0.6589, 0.8077], ["O", 0.1878, 0.3197, 0.8573], ["Si", 0.8106, 0.2124, 0.6715], ["O", 0.3504, 0.273, 0.7962], ["Si", 0.8737, 0.8261, 0.7625], ["O", 0.4449, 0.4726, 0.8803], ["O", 0.6627, 0.8575, 0.6368], ["O", 0.9454, 0.73, 0.7542], ["Si", 0.0839, 0.0651, 0.7239], ["O", 0.8562, 0.6594, 0.9649], ["O", 0.2169, 0.5992, 0.8132], ["Ge", 0.3906, 0.6863, 0.7941], ["O", 0.6615, 0.0034, 0.8598], ["O", 0.4933, 0.5273, 0.9669], ["Si", 0.7199, 0.893, 0.8527], ["O", 0.3867, 0.655, 0.6382], ["O", 0.9118, 0.7608, 0.685], ["O", 0.1765, 0.3252, 0.9637], ["O", 0.3558, 0.1724, 0.6389], ["O", 0.3327, 0.1751, 0.9641], ["Si", 0.0526, 0.1577, 0.6624], ["Si", 0.4853, 0.6373, 0.8853], ["O", 0.662, 0.7241, 0.7196], ["O", 0.1538, 0.05, 0.8276], ["O", 0.4859, 0.445, 0.6383], ["O", 0.914, 0.2748, 0.7647], ["O", 0.67, 0.9877, 0.9153], ["O", 0.781, 0.4025, 0.792], ["O", 0.6692, 0.5974, 0.9267], ["Si", 0.0542, 0.2603, 0.7714], ["O", 0.0165, 0.177, 0.8037], ["Ge", 0.75, 0.3667, 0.8865], ["O", 0.1394, 0.838, 0.6403], ["Ge", 0.1771, 0.672, 0.9484], ["N", 0.0075, 0.5456, 0.6431], ["O", 0.9605, 0.6447, 0.8181], ["Si", 0.3104, 0.305, 0.8778], ["N", 0.8145, 0.4088, 0.8513], ["O", 0.023, 0.5187, 0.9634], ["O", 0.9225, 0.9376, 0.7343], ["O", 0.4208, 0.0041, 0.7536], ["Ge", 0.9748, 0.6927, 0.6551], ["Si", 0.9989, 0.0282, 0.8188], ["O", 0.8204, 0.3607, 0.6835], ["O", 0.5373, 0.2935, 0.6864], ["Si", 0.3251, 0.1613, 0.8231], ["Si", 0.6675, 0.9846, 0.9502], ["O", 0.6504, 0.7564, 0.8754], ["O", 0.0352, 0.0301, 0.9621], ["N", 0.6202, 0.1983, 0.8974], ["N", 0.4531, 0.5629, 0.806], ["O", 0.2097, 0.0294, 0.7326], ["O", 0.6923, 0.5581, 0.8234], ["O", 0.4584, 0.8703, 0.8021], ["O", 0.8961, 0.9852, 0.8478], ["O", 0.1921, 0.7787, 0.7284], ["Si", 0.4989, 0.9701, 0.675], ["Si", 0.593, 0.0342, 0.8897], ["O", 0.1501, 0.3, 0.6414], ["O", 0.8146, 0.1897, 0.6368], ["O", 0.1218, 0.1146, 0.6898], ["O", 0.6771, 0.3807, 0.9631], ["Si", 0.0854, 0.7131, 0.7566], ["Si", 0.5607, 0.6496, 0.7481], ["O", 0.4734, 0.6672, 0.9196], ["O", 0.6127, 0.6534, 0.67], ["O", 0.8088, 0.1298, 0.9636]]}, "definitions": "The barrier for holes is the channel's valence edge less the insulator's, and that for electrons is the insulator's conduction edge less the channel's. By our own rule, the glass's valence edge passes over one filled level for every 20 anions, which in oxides usually puts it 0.2 to 0.7 eV under the highest, and with nitrogen can put it further. Its conduction edge passes over up to as many empty levels that are spread over fewer than ten atoms.", "run_times": ["r²SCAN and HSE06 on the channel's crystal (8 atoms): 8 s on 16 vCPUs (Intel Xeon).", "melt, quench and vibrations of the glass with PET-MAD, 6 runs (116 atoms): 2,434 to 2,591 s each on 4 vCPUs (AMD EPYC).", "r²SCAN relaxation of the glass in the DFT code, with no result: 590 s on 16 vCPUs (AMD EPYC).", "r²SCAN relaxation of the glass in the DFT code, 5 runs (116 atoms): 191 to 899 s each on 16 vCPUs (AMD EPYC).", "levels of the glass in the DFT code, once with HSE06 and twice with dielectric-dependent PBE0, 5 runs (116 atoms): 229 to 777 s each on 16 vCPUs (AMD EPYC, Intel Xeon).", "melt and quench of the insulator on the channel with PET-MAD, 10 runs (281 atoms): 717 to 2,177 s each on 16 vCPUs (AMD EPYC, Intel Xeon).", "r²SCAN relaxation of the stack in the DFT code, 10 runs (377 atoms): 164 to 499 s each on 16 vCPUs (AMD EPYC, Intel Xeon)."]}